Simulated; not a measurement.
{"formula": "C3H10BF4N", "space_group": "P2_1/m", "property": "spin–orbit splittings at the band edges", "method": {"name": "r²SCAN with spin–orbit coupling", "program": "dft", "known_error": "In our tests on 11 semiconductors with no atom heavier than tellurium, r²SCAN's split-off energies were typically 5% under the measured ones (in Carrier and Wei, arXiv:cond-mat/0403409), while its gaps are usually too narrow, and its spin splittings have had only one test against measurement (Sakano et al., arXiv:1205.3005)."}, "notes": ["The bands, and so the gap, were made self-consistent with spin–orbit coupling, with no atom moved.", "The crystal has an inversion, which with time reversal keeps every level twofold, so no band's spins are split.", "Coordinates of k are in the reciprocal axes of the conventional cell.", "The remaining notes are on the crystal's structure and ground state.", "In a crystal of molecules, the gap in r²SCAN+rVV10 was typically 35 to 45% narrower than by G₀W₀ in our tests."], "structure": {"cell": {"a": 5.297, "b": 8.326, "c": 7.336, "beta": 104.1}, "sites": [["C", "2e", 0.1861, 0.25, 0.0791], ["C", "4f", 0.0682, 0.6024, 0.7372], ["H", "2e", 0.0203, 0.25, 0.9578], ["H", "2e", 0.244, 0.25, 0.3655], ["H", "4f", 0.0579, -0.0014, 0.2684], ["H", "4f", 0.1427, 0.6095, 0.612], ["H", "4f", 0.2278, 0.5975, 0.8626], ["H", "4f", 0.3026, 0.1426, 0.0794], ["B", "2e", 0.4773, 0.25, 0.7074], ["N", "2e", 0.0859, 0.25, 0.2518], ["F", "2e", 0.2049, 0.25, 0.6624], ["F", "2e", 0.5578, 0.25, 0.5368], ["F", "4f", 0.4268, 0.6128, 0.189]], "relaxed_in": "r²SCAN+rVV10", "starting_structure": "a measured one from the Crystallography Open Database"}, "values": {"r²SCAN_gap_without_the_coupling_eV": 8.64, "r²SCAN_gap_with_the_coupling_eV": 8.64, "valence_top_at": "zone-boundary point k = (0, 0, 0.5)", "conduction_bottom_at": "Γ", "valence_spin_splitting_meV": 0, "valence_spin_splitting_coefficient_α_eV_Å": 0, "conduction_spin_splitting_meV": 0, "conduction_spin_splitting_coefficient_α_eV_Å": 0}, "ground_state": {"method": "r²SCAN+rVV10", "program": "dft", "energy_above_hull_meV_per_atom": 76, "magnetic_order": "none"}, "notes_on_the_results": {"notes": ["Without the coupling, neither edge is a threefold level that lies clear of the other bands, so no split-off energy is given.", "The remaining notes are on the crystal's structure and ground state.", "Its volume ends 6% smaller than in the measured structure from which it began. The calculation leaves out thermal and zero-point expansion."]}, "run_times": {"this_property": ["r²SCAN single point (38 atoms, 36 k-points): 15 s on 4 vCPUs (AMD EPYC).", "r²SCAN single point (38 atoms, 126 k-points): 10 s on 16 vCPUs (AMD EPYC).", "r²SCAN single point with band energies, 2 runs (38 atoms, 36 k-points): 6 s (bands at 21 k-points) and 12 s (bands at 95 k-points) on 16 vCPUs (AMD EPYC).", "r²SCAN+SOC single point with band energies (38 atoms, 36 k-points, with a search for the band edges over many further k-points): 11 s on 16 vCPUs (AMD EPYC).", "Together these used 11 vCPU-minutes."]}}